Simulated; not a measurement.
{"formula": "MgSe", "space_group": "Fm-3m", "property": "point defect", "of": {"defect": "interstitial Se"}, "method": {"name": "DD-RSH-CAM supercell at one k-point, with the atoms held where r²SCAN left them after a search in PBEsol, and corrected for its size", "program": "VASP 6.6.1, with our DFT code for the band gap and the permittivities, and pydefect 0.10.1 for the correction", "known_error": "This sort of defect wasn't checked systematically, but donors' levels deeper than 0.1 eV were 0.4 eV from measured ones on average, and anion vacancies' 0.2 eV."}, "notes": ["Each charge's spin was chosen in PBEsol, at a k-point that splits degenerate levels, so a higher one may be the true one. Only the nearest neighbours are listed, so longer bonds may be left out.", "The remaining notes are on the crystal's structure and ground state.", "A real form can lie above another if it is made at high pressure or temperature. DFT can also misrank two forms, as r²SCAN puts rutile above anatase, and hcp Co above bcc.", "The gap in r²SCAN is typically 20 to 30% too narrow, by our tests."], "structure": {"cell": {"a": 5.473}, "sites": [["Mg", "4a", 0, 0, 0], ["Se", "4b", 0.5, 0.5, 0.5]], "relaxed_in": "r²SCAN", "starting_structure": "a measured one from the Crystallography Open Database"}, "values": {"host_band_gap_eV": 3.09, "stable_charges": [2, 1, 0], "transition_levels": [{"charges": "+2/+1", "above_valence_band_eV": 0.71, "below_conduction_band_eV": 2.38}, {"charges": "+1/0", "above_valence_band_eV": 1.11, "below_conduction_band_eV": 1.98}]}, "ground_state": {"method": "r²SCAN", "program": "our DFT code", "energy_above_hull_meV_per_atom": 11, "magnetic_order": "none"}, "notes_on_the_results": {"notes": ["Charges from +2 to −2 were calculated, in a supercell of 54 atoms whose images lie 11.6 Å apart. There, at one mean-value k-point, away from Γ, VASP relaxed 13 defect structures with PBEsol, and then, with r²SCAN, the best at each charge that the defect held. A relaxation stops, often at its first step in the second functional, once it is predicted to gain under 4 meV more in the first or 8 meV in the second, and that gain is counted. One that runs out of steps may have up to 50 meV left. The size correction (after Kumagai and Oba) uses a static permittivity of 17.2.", "VASP then ran DD-RSH-CAM on three of the defect's structures and on the perfect cell, with the atoms held. Those are the states that were stable in r²SCAN or might become so, and the hybrid hasn't tested any other charge. The valence-band top is the perfect cell's highest level, moved by r²SCAN's step from its k-point to the true top, and the gap of 3.1 eV is DD-RSH-CAM's by our DFT code. DD-RSH-CAM's share of exact exchange falls from 100% at short range to 17% at long range, which is the inverse of the crystal's electronic permittivity, and is half way between at 0.4 Å.", "As the Fermi level rises through the gap, the defect's charge goes from +2 to +1, then 0. (+2/+1) lies 0.71 eV above the valence-band top and 2.38 eV below the conduction-band bottom. (+1/0) lies 1.11 eV above the valence-band top and 1.98 eV below the conduction-band bottom. No negative state was found to be stable in the gap.", "Counting from the valence-band top, the study from r²SCAN's energies, in HSE06's gap of 2.7 eV, has (+2/+1) at 0.32 eV; (+1/0) at 0.91 eV. That puts (+2/+1) 2.33 eV and (+1/0) 1.74 eV below HSE06's conduction-band bottom.", "At a charge of 0, it has 2 Se at 2.37 to 2.87 Å and 3 Mg at 2.44 to 2.82 Å, and one Se atom has moved 1.2 Å away from it. At a charge of +1, with one unpaired electron and 57% of the atoms' spin on one Se, it has 2 Mg at 2.46 Å and 2 Se at 2.51 Å. At a charge of +2, it has 3 Se at 2.45 to 2.58 Å and 2 Mg at 2.46 to 2.65 Å, and one Mg atom has moved 0.9 Å away from it.", "The remaining notes are on the crystal's structure and ground state.", "The crystal lies 11 meV per atom above another structure of this formula, one from the Materials Project in space group P6_3mc."]}, "run_times": {"this_property": ["Our DFT code, r²SCAN DFPT permittivity and Born charges with their ground state (2 atoms, 6×6×6 k-mesh, further k-points of its own for the field's response): 7 s on 4 vCPUs (AMD EPYC).", "Our DFT code, RPA@r²SCAN dielectric matrix at one q-point with its ground state (2 atoms, 2×2×2 k-mesh, 368 empty bands, 150 eV screening cutoff): 2 s on 4 vCPUs (AMD EPYC).", "Our DFT code, DD-RSH-CAM single point (2 atoms, 6×6×6 k-mesh): 4 s on 16 vCPUs (AMD EPYC).", "Our DFT code, DD-RSH-CAM's screened stand-in single point with band energies (2 atoms, 6×6×6 k-mesh, bands at 1 k-point): 5 s on 16 vCPUs (AMD EPYC).", "Our DFT code, r²SCAN single point (2 atoms, 6×6×6 k-mesh): 4 s on 4 vCPUs (AMD EPYC).", "Our DFT code, HSE06 single point with band energies (2 atoms, 6×6×6 k-mesh, bands at 1 k-point): 6 s on 16 vCPUs (AMD EPYC).", "Our DFT code, r²SCAN single point with band energies (2 atoms, 432 k-points, bands at 4 k-points): 6 s on 4 vCPUs (AMD EPYC).", "Our DFT code, r²SCAN DFPT Γ-point phonons, permittivity and Born charges with their ground state (2 atoms, 6×6×6 k-mesh, further k-points of its own for the field's response): 9 s on 4 vCPUs (Intel Xeon).", "pydefect, finite-size charge corrections, 14 runs: 2 to 4 s each on 4 vCPUs, summing to 39 s.", "Its runs, timed or not, include those on the perfect crystal, and the semilocal search for the defect's structures."]}}